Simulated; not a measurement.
{"formula": "MnInAlS4", "space_group": "I-4", "property": "dielectric response", "method": {"name": "r²SCAN finite displacements for the vibrations and the Born charges, by forces and Berry phases, and HSE06 perturbation theory for the electronic permittivity, at 0 K, in its magnetic order and averaged over that order's domains", "program": "dft", "known_error": "In our tests of this method on magnetic insulators in which HSE06 gave a value, most of them with a U, the electronic permittivity was typically 5% from the measured one (12 crystals, whose mean errors reached 10%), and the static one typically 7% (15, many measured at room temperature, whose mean errors reached 21%)."}, "notes": ["Perturbation theory here doesn't take r²SCAN with spin, so the electronic permittivity is HSE06's, on the same structure.", "The indices and the reflectance, at normal incidence, hold well below the gap and above the vibrations, and the polarisability is by Clausius and Mossotti's relation. A single permittivity is a mean over directions, and the single index and the reflectance follow from the mean electronic permittivity. The principal indices are listed lowest first, and the birefringence is their spread.", "Tensors have x along a and y in the plane of a and b, and a Born tensor is that of the atom at its site's listed position, with a row for each direction of the field.", "The listed frequencies are harmonic, at Γ and transverse, with each degenerate set given once. Stability away from Γ wasn't calculated.", "The static permittivity is for a cell that keeps its shape, so it leaves out any part from a piezoelectric strain.", "The remaining notes are on the crystal's structure and ground state.", "r²SCAN can choose the wrong magnetic order, or give one to a crystal that really has none."], "caution": "The crystal's structure or ground state is in some doubt; see the notes after the results.", "values": {"static_permittivity": 7.75, "electronic_permittivity": 4.88, "ionic_permittivity": 2.88, "refractive_index": 2.21, "principal_refractive_indices": [2.201, 2.201, 2.223], "birefringence": 0.021, "reflectance_below_the_gap": 0.142, "electronic_polarisability_Å3_per_formula_unit": 21.9, "static_permittivity_tensor": [[7.37, 0, 0], [0, 7.37, 0], [0, 0, 8.53]], "electronic_permittivity_tensor": [[4.85, 0, 0], [0, 4.85, 0], [0, 0, 4.94]], "born_charges_e": [{"site": "Mn", "mean": 1.86, "tensor": [[2.01, -0.34, 0], [0.34, 2.01, 0], [0, 0, 1.55]]}, {"site": "In", "mean": 2.84, "tensor": [[2.55, -0.02, 0], [0.02, 2.55, 0], [0, 0, 3.43]]}, {"site": "Al", "mean": 2.57, "tensor": [[2.66, 0.66, 0], [-0.66, 2.66, 0], [0, 0, 2.39]]}, {"site": "S", "mean": -1.82, "tensor": [[-1.89, -0.5, -0.54], [-0.35, -1.73, 0.33], [-0.39, 0.14, -1.84]]}], "infrared_active_frequencies_cm-1": [92, 119, 144, 149, 261, 293, 310, 316, 416, 430], "permittivity_that_each_adds": [0.03, 0.24, 0.46, 0.16, 0.59, 0.01, 0.31, 0.27, 0.59, 0.22], "other_optical_frequencies_cm-1": [207, 298, 347], "highest_polar_longitudinal_frequency_cm-1": 464}, "structure": {"cell": {"a": 5.441, "c": 10.973}, "sites": [["Mn", "2a", 0, 0, 0], ["In", "2c", 0, 0.5, 0.25], ["Al", "2b", 0, 0, 0.5], ["S", "8g", 0.223, 0.2518, 0.6218]], "relaxed_in": "r²SCAN", "starting_structure": "a calculated one, made by putting other elements into a structure from the Materials Project or the Crystallography Open Database and relaxing it with the learned potential PET-OMat"}, "ground_state": {"method": "r²SCAN", "program": "dft", "energy_above_hull_meV_per_atom": 24, "magnetic_order": "antiferromagnetic"}, "notes_on_the_results": {"notes": ["Of the 2.88 that the ions add to the mean permittivity, 0.59 comes from the vibration at 261 cm⁻¹ (kinetic energy 51% S and 41% Mn), 0.59 from that at 416 cm⁻¹ (61% Al and 39% S) and 0.46 from that at 144 cm⁻¹ (48% S, 18% In, 17% Al and 17% Mn). The lowest vibration that adds 0.1 or more is at 119 cm⁻¹ (42% Mn, 31% In and 24% S), and adds 0.24. The polar vibrations' mean frequency, weighted by what each adds and taken over inverse squares, is 208 cm⁻¹. That leaves out those under 119 cm⁻¹, which together add only 0.03.", "The lowest optical vibration's kinetic energy is 38% Mn, 32% In and 29% S, and the highest one's 62% Al and 38% S.", "For comparison, the crystal was relaxed again and calculated wholly in PBEsol, with a U of 3.9 eV on Mn. Its volume there is 1.7% smaller. Its gap on the k-mesh is then 2.21 eV. That gives a mean electronic permittivity of 5.65 and a static one of 8.51, with the lowest vibration at 88 cm⁻¹. That relaxation, and any run in PBEsol with phonons or Berry phases, count in this record's times, but not in its values.", "The remaining notes are on the crystal's structure and ground state.", "Without a U, the gap in r²SCAN of a compound with moments on an open d shell can be several times too narrow."]}, "run_times": {"this_property": ["r²SCAN finite-difference Γ-point phonons with their ground state (14 atoms, 60 k-points, spin-polarised): 5.8 min on 16 vCPUs (AMD EPYC).", "r²SCAN single point with Berry-phase polarisation, 43 runs (14 atoms, 90 k-points, spin-polarised): 21 s to 2.2 min each on 4 vCPUs, summing to 44 min.", "HSE06 single point (14 atoms, 18 k-points, spin-polarised): 27 s on 16 vCPUs (AMD EPYC).", "HSE06 DFPT permittivity and Born charges with their ground state (14 atoms, 18 k-points, further k-points of its own for the field's response, spin-polarised): 4.1 min on 32 vCPUs (Intel Xeon).", "PBEsol+U single point, 2 runs (14 atoms, spin-polarised): 25 s (32 k-points) and 37 s (126 k-points) on 4 vCPUs (Intel Xeon).", "PBEsol+U relaxation (14 atoms, 32 k-points, spin-polarised, 5 steps): 37 s on 4 vCPUs (Intel Xeon 6975P-C).", "PBEsol+U single point with band energies, 2 runs (14 atoms, 126 k-points, spin-polarised): 27 s (bands at 15 k-points) and 91 s (bands at 130 k-points) on 4 vCPUs.", "PBEsol+U DFPT Γ-point phonons, permittivity and Born charges with their ground state (14 atoms, 60 k-points, further k-points of its own for the field's response, spin-polarised): 86 s on 16 vCPUs (AMD EPYC).", "Together these used 7.4 vCPU-hours."]}}